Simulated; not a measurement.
{"material": "Tl(0001) on Si₃N₄(0001) (β-silicon nitride structure)", "family": "metal films on covalent crystals", "design": {"metal": "Tl(0001)", "substrate": "Si3N4(0001)"}, "interface": "Tl(0001) on Si₃N₄(0001) (β-silicon nitride structure)", "metal_structure": "hcp", "model": "A clean film on a clean face, at 0 K. It is strained to a common cell with at least six of its atoms to a layer, and never to a smaller one or a multiple of that, even where the two lattices match, so it usually meets the face at many different sites. The work of adhesion is the work to part them, or twice the metal's surface energy if that is less. The contact angle follows from it by the Young–Dupré equation.", "method": "r²SCAN+rVV10 with PAW at 450 eV, in the DFT code. The learned potential PET-MAD searched for the face's reconstruction and the film's placing, and DFT relaxed the lowest that it found, with the ceramic's lower half held and the film's outer layers rigid. There is no dipole correction. The metal's surface energy is for the film's own strain, by r²SCAN+rVV10, with its own PAW datasets and a smooth cutoff centred on 300 eV. The crystal was strained in the plane as the film is, and its planes' spacing was relaxed. A slab of eight such planes, with one cell in the plane and so no room to reconstruct, was relaxed, and counted from that crystal. With no strain that method gives 0.46 J/m², against 0.47 at 450 eV in the DFT code. Each material's crystal, the ceramic's surface energy and an insulator's band edges were calculated once beforehand, and aren't among this design's timed runs. The crystals and edges are from the DFT code, and a surface energy whose method isn't given above is from the DFT code.", "check_against_measurements": {"summary": "This method failed its check. The work of adhesion was compared with published wetting, mostly read at second hand. Nearly all is of liquid drops, whose works were divided by 0.78, the median ratio of the liquids' measured tensions to the calculated surface energies. On 27 pairs, changes were 0.65 J/m² off, where 0.45 was allowed and predicting none gives 0.61, and the values were 0.7 J/m² too high on average, perhaps because the measured faces were oxidised. Changes of metal on one crystal were 0.44 off, against 0.70, and changes of crystal 0.92, against 0.36. The angle was not scored, and the height and the barrier are unchecked. Only six of the listed crystals were compared, and no film of Sb, Bi or a compound.", "properties": {}}, "caution": "Some of these results are doubtful; see the notes after them.", "work_of_adhesion_J_per_m2": 0.66, "work_to_part_J_per_m2": 0.66, "work_to_part_before_sides_relax_J_per_m2": 1.2, "work_to_part_by_PET_MAD_J_per_m2": 0.47, "given_back_as_sides_relax_J_per_m2": {"film": 0.15, "ceramic": 0.39}, "contact_angle_degrees": 72, "metal_surface_energy_J_per_m2": 0.5, "ceramic_surface_energy_mean_of_both_faces_J_per_m2": 3.14, "first_layer_above_highest_ceramic_atom_angstrom": 2.01, "first_layer_to_nearest_ceramic_atom": {"Tl–Si": {"least_angstrom": 2.76, "mean_angstrom": 3.35, "film_atoms": 13, "film_atoms_near_the_least": 3, "near_means_within_angstrom": 0.35}, "Tl–N": {"least_angstrom": 2.47, "mean_angstrom": 2.95, "film_atoms": 13, "film_atoms_near_the_least": 3, "near_means_within_angstrom": 0.35}}, "in_the_top_angstrom_of_a_cell_of_the_bare_face": "4 N and 3 Si", "area_angstrom2": 149.9, "film_principal_strains": [0.0457, 0.0457], "angle_as_laid_between_film_shortest_in_plane_bond_and_face_shortest_repeat_degrees": 16.1, "k_mesh": [2, 2, 1], "electron_barrier_with_HSE06_edges_eV": 3.68, "ceramic_HSE06_gap_on_its_mesh_eV": 5.77, "barrier_range_over_the_middle_atoms_eV": 0.67, "barrier_definition": "The bulk's HSE06 conduction edge, lined up on the electrostatic potential at the slab's middle atoms, less the slab's r²SCAN+rVV10 Fermi level. The range is the span of those atoms' line-ups. That span is between single sites of a thin, relaxed slab, and isn't the mean's error. In 173 test designs the innermost atoms alone moved the mean by at most about 0.25 eV.", "bulk_HSE06_and_r2SCAN_edges_seconds_on_16_CPUs": 40, "structure_relaxed_by_PET_MAD": {"cell_angstrom": [[-11.393, -6.578, 0.0], [0.0, -13.155, 0.0], [0.0, 0.0, 29.693]], "elements": ["Si", "Si", "Si", "Si", "Si", "Si", "Si", "Si", "Si", "N", "N", "N", "N", "N", "N", "N", "N", "N", "N", "N", "N", "Si", "Si", "Si", "Si", "Si", "Si", "Si", "Si", "Si", "N", "N", "N", "N", "N", "N", "N", "N", "N", "N", "N", "N", "Si", "Si", "Si", "Si", "Si", "Si", "Si", "Si", "Si", "N", "N", "N", "N", "N", "N", "N", "N", "N", "N", "N", "N", "Si", "Si", "Si", "Si", "Si", "Si", "Si", "Si", "Si", "N", "N", "N", "N", "N", "N", "N", "N", "N", "N", "N", "N", "Si", "Si", "Si", "Si", "Si", "Si", "Si", "Si", "Si", "N", "N", "N", "N", "N", "N", "N", "N", "N", "N", "N", "N", "Si", "Si", "Si", "Si", "Si", "Si", "Si", "Si", "Si", "N", "N", "N", "N", "N", "N", "N", "N", "N", "N", "N", "N", "Tl", "Tl", "Tl", "Tl", "Tl", "Tl", "Tl", "Tl", "Tl", "Tl", "Tl", "Tl", "Tl", "Tl", "Tl", "Tl", "Tl", "Tl", "Tl", "Tl", "Tl", "Tl", "Tl", "Tl", "Tl", "Tl", "Tl", "Tl", "Tl", "Tl", "Tl", "Tl", "Tl", "Tl", "Tl", "Tl", "Tl", "Tl", "Tl", "Tl", "Tl", "Tl", "Tl", "Tl", "Tl", "Tl", "Tl", "Tl", "Tl", "Tl", "Tl", "Tl"], "positions_angstrom": [[-9.816, -8.215, 6.086], [-6.018, -14.793, 6.086], [-2.221, -8.215, 6.086], [-7.814, -10.27, 6.134], [-4.016, -3.692, 6.134], [-0.219, -10.27, 6.134], [-4.377, -6.742, 6.392], [-0.58, -13.32, 6.392], [-8.175, -13.32, 6.392], [-6.296, -13.084, 6.286], [-2.498, -6.506, 6.286], [-10.093, -6.506, 6.286], [-1.145, -11.684, 6.015], [-8.74, -11.684, 6.015], [-4.943, -5.106, 6.015], [-4.094, -8.399, 5.941], [-0.297, -1.821, 5.941], [-7.892, -14.976, 5.941], [-8.386, -8.887, 5.5], [-4.589, -15.465, 5.5], [-0.791, -8.887, 5.5], [-2.264, -11.698, 7.413], [-9.859, -11.698, 7.413], [-6.061, -5.12, 7.413], [-4.04, -9.364, 7.425], [-0.243, -2.787, 7.425], [-7.838, -15.942, 7.425], [-5.423, -12.026, 7.339], [-1.625, -5.448, 7.339], [-9.22, -5.448, 7.339], [-5.864, -6.826, 7.454], [-2.066, -13.404, 7.454], [-9.661, -13.404, 7.454], [-9.985, -8.926, 7.655], [-6.187, -15.503, 7.655], [-2.39, -8.926, 7.655], [-6.574, -10.672, 7.339], [-2.776, -4.094, 7.339], [-10.371, -17.249, 7.339], [-3.914, -11.117, 7.194], [-0.117, -4.54, 7.194], [-7.712, -4.54, 7.194], [-9.186, -8.096, 8.875], [-5.388, -14.674, 8.875], [-1.591, -8.096, 8.875], [-7.383, -10.484, 8.875], [-3.586, -3.907, 8.875], [-11.181, -17.062, 8.875], [-6.216, -7.729, 8.875], [-2.419, -14.307, 8.875], [-10.014, -14.307, 8.875], [-5.204, -12.951, 8.875], [-1.406, -6.374, 8.875], [-9.002, -6.374, 8.875], [-1.372, -11.186, 8.875], [-8.967, -11.186, 8.875], [-5.17, -4.609, 8.875], [-4.816, -8.75, 8.875], [-1.019, -2.173, 8.875], [-8.614, -15.328, 8.875], [-7.595, -8.77, 8.875], [-3.797, -2.192, 8.875], [0.0, -8.77, 8.875], [-2.203, -11.647, 10.286], [-9.793, -11.647, 10.287], [-5.991, -5.072, 10.29], [-3.952, -9.314, 10.334], [-0.15, -2.73, 10.322], [-7.746, -15.893, 10.317], [-5.238, -11.987, 10.349], [-1.426, -5.398, 10.336], [-9.022, -5.405, 10.34], [-6.083, -6.824, 10.384], [-2.292, -13.394, 10.376], [-9.887, -13.397, 10.377], [-9.979, -8.533, 10.378], [-6.186, -15.116, 10.375], [-2.389, -8.532, 10.377], [-6.557, -10.88, 10.322], [-2.751, -4.299, 10.314], [-10.349, -17.463, 10.311], [-3.801, -11.046, 10.281], [0.007, -4.458, 10.27], [-7.588, -4.466, 10.27], [-9.134, -8.022, 11.83], [-5.353, -14.609, 11.836], [-1.535, -8.016, 11.821], [-7.364, -10.336, 11.775], [-3.553, -3.75, 11.767], [-11.159, -16.912, 11.753], [-5.904, -7.754, 11.861], [-2.119, -14.313, 11.85], [-9.715, -14.331, 11.849], [-5.593, -12.893, 11.771], [-1.745, -6.297, 11.76], [-9.352, -6.303, 11.765], [-1.403, -10.835, 11.53], [-8.999, -10.837, 11.539], [-5.19, -4.25, 11.531], [-4.76, -9.079, 11.87], [-0.978, -2.486, 11.841], [-8.574, -15.658, 11.834], [-7.471, -8.602, 12.068], [-3.681, -15.168, 12.066], [-11.271, -15.18, 12.052], [-1.546, -11.497, 13.101], [-9.178, -11.515, 13.1], [-5.342, -4.931, 13.092], [-3.754, -9.333, 13.433], [-11.401, -9.331, 13.392], [-7.604, -15.99, 13.377], [-7.058, -13.017, 12.83], [-3.204, -6.404, 12.824], [-10.805, -6.407, 12.833], [-5.071, -6.651, 12.944], [-1.29, -13.224, 12.954], [-8.902, -13.236, 12.944], [-10.22, -8.026, 13.243], [-6.459, -14.634, 13.248], [-2.597, -8.013, 13.242], [-7.31, -11.328, 13.279], [-3.477, -4.728, 13.263], [-11.078, -17.877, 13.26], [-2.864, -10.762, 13.846], [-10.525, -10.778, 13.808], [-6.716, -4.259, 13.795], [-9.607, -16.095, 15.291], [-11.101, -19.051, 16.376], [-9.122, -22.118, 15.866], [-8.984, -26.275, 16.447], [-13.297, -21.677, 15.322], [-12.056, -25.03, 15.446], [-12.664, -15.251, 15.889], [-15.696, -24.666, 16.429], [-16.534, -27.879, 15.534], [-14.688, -18.554, 15.982], [-7.658, -18.918, 15.592], [-17.874, -30.772, 15.851], [-16.717, -21.314, 15.88], [-7.477, -14.846, 18.723], [-10.202, -16.92, 18.639], [-9.475, -20.638, 18.893], [-8.584, -24.137, 18.852], [-13.048, -19.942, 18.809], [-11.972, -23.325, 18.505], [-11.115, -26.812, 18.844], [-15.408, -22.441, 18.86], [-14.398, -26.268, 18.781], [-13.937, -29.653, 18.67], [-18.204, -24.771, 18.775], [-17.393, -28.241, 18.655], [-16.618, -18.831, 18.844], [-8.298, -16.752, 21.434], [-10.927, -19.282, 21.434], [-10.051, -22.824, 21.434], [-9.174, -26.365, 21.434], [-13.556, -21.812, 21.434], [-12.68, -25.353, 21.434], [-11.804, -15.74, 21.434], [-16.185, -24.342, 21.434], [-15.309, -27.883, 21.434], [-14.433, -18.27, 21.434], [-7.422, -20.294, 21.434], [-17.938, -30.413, 21.434], [-17.062, -20.8, 21.434], [-7.714, -14.728, 24.192], [-10.343, -17.258, 24.192], [-9.467, -20.8, 24.192], [-8.59, -24.342, 24.192], [-12.972, -19.788, 24.192], [-12.096, -23.33, 24.192], [-11.219, -26.871, 24.192], [-15.601, -22.318, 24.192], [-14.725, -25.859, 24.192], [-13.848, -29.401, 24.192], [-18.23, -24.847, 24.192], [-17.354, -28.389, 24.192], [-16.477, -18.776, 24.192]]}, "structure_relaxed_by_DFT": {"cell_angstrom": [[-11.393, -6.578, 0.0], [0.0, -13.155, 0.0], [0.0, 0.0, 29.693]], "elements": ["Si", "Si", "Si", "Si", "Si", "Si", "Si", "Si", "Si", "N", "N", "N", "N", "N", "N", "N", "N", "N", "N", "N", "N", "Si", "Si", "Si", "Si", "Si", "Si", "Si", "Si", "Si", "N", "N", "N", "N", "N", "N", "N", "N", "N", "N", "N", "N", "Si", "Si", "Si", "Si", "Si", "Si", "Si", "Si", "Si", "N", "N", "N", "N", "N", "N", "N", "N", "N", "N", "N", "N", "Si", "Si", "Si", "Si", "Si", "Si", "Si", "Si", "Si", "N", "N", "N", "N", "N", "N", "N", "N", "N", "N", "N", "N", "Si", "Si", "Si", "Si", "Si", "Si", "Si", "Si", "Si", "N", "N", "N", "N", "N", "N", "N", "N", "N", "N", "N", "N", "Si", "Si", "Si", "Si", "Si", "Si", "Si", "Si", "Si", "N", "N", "N", "N", "N", "N", "N", "N", "N", "N", "N", "N", "Tl", "Tl", "Tl", "Tl", "Tl", "Tl", "Tl", "Tl", "Tl", "Tl", "Tl", "Tl", "Tl", "Tl", "Tl", "Tl", "Tl", "Tl", "Tl", "Tl", "Tl", "Tl", "Tl", "Tl", "Tl", "Tl", "Tl", "Tl", "Tl", "Tl", "Tl", "Tl", "Tl", "Tl", "Tl", "Tl", "Tl", "Tl", "Tl", "Tl", "Tl", "Tl", "Tl", "Tl", "Tl", "Tl", "Tl", "Tl", "Tl", "Tl", "Tl", "Tl"], "positions_angstrom": [[-9.816, -8.215, 6.086], [-6.018, -14.793, 6.086], [-2.221, -8.215, 6.086], [-7.814, -10.27, 6.134], [-4.016, -3.692, 6.134], [-0.219, -10.27, 6.134], [-4.377, -6.742, 6.392], [-0.58, -13.32, 6.392], [-8.175, -13.32, 6.392], [-6.296, -13.084, 6.286], [-2.498, -6.506, 6.286], [-10.093, -6.506, 6.286], [-1.145, -11.684, 6.015], [-8.74, -11.684, 6.015], [-4.943, -5.106, 6.015], [-4.094, -8.399, 5.941], [-0.297, -1.821, 5.941], [-7.892, -14.976, 5.941], [-8.386, -8.887, 5.5], [-4.589, -15.465, 5.5], [-0.791, -8.887, 5.5], [-2.264, -11.698, 7.413], [-9.859, -11.698, 7.413], [-6.061, -5.12, 7.413], [-4.04, -9.364, 7.425], [-0.243, -2.787, 7.425], [-7.838, -15.942, 7.425], [-5.423, -12.026, 7.339], [-1.625, -5.448, 7.339], [-9.22, -5.448, 7.339], [-5.864, -6.826, 7.454], [-2.066, -13.404, 7.454], [-9.661, -13.404, 7.454], [-9.985, -8.926, 7.655], [-6.187, -15.503, 7.655], [-2.39, -8.926, 7.655], [-6.574, -10.672, 7.339], [-2.776, -4.094, 7.339], [-10.371, -17.249, 7.339], [-3.914, -11.117, 7.194], [-0.117, -4.54, 7.194], [-7.712, -4.54, 7.194], [-9.186, -8.096, 8.875], [-5.388, -14.674, 8.875], [-1.591, -8.096, 8.875], [-7.383, -10.484, 8.875], [-3.586, -3.907, 8.875], [-11.181, -17.062, 8.875], [-6.216, -7.729, 8.875], [-2.419, -14.307, 8.875], [-10.014, -14.307, 8.875], [-5.204, -12.951, 8.875], [-1.406, -6.374, 8.875], [-9.002, -6.374, 8.875], [-1.372, -11.186, 8.875], [-8.967, -11.186, 8.875], [-5.17, -4.609, 8.875], [-4.816, -8.75, 8.875], [-1.019, -2.173, 8.875], [-8.614, -15.328, 8.875], [-7.595, -8.77, 8.875], [-3.797, -2.192, 8.875], [0.0, -8.77, 8.875], [-2.202, -11.641, 10.288], [-9.793, -11.639, 10.292], [-5.991, -5.063, 10.293], [-3.956, -9.31, 10.334], [-0.158, -2.724, 10.327], [-7.753, -15.889, 10.318], [-5.239, -11.986, 10.356], [-1.425, -5.393, 10.337], [-9.023, -5.405, 10.346], [-6.097, -6.815, 10.376], [-2.304, -13.389, 10.372], [-9.899, -13.39, 10.373], [-9.988, -8.533, 10.37], [-6.195, -15.118, 10.366], [-2.396, -8.534, 10.369], [-6.561, -10.883, 10.322], [-2.753, -4.301, 10.31], [-10.348, -17.464, 10.307], [-3.803, -11.044, 10.28], [0.005, -4.454, 10.266], [-7.59, -4.465, 10.269], [-9.148, -8.034, 11.834], [-5.366, -14.625, 11.836], [-1.542, -8.024, 11.821], [-7.362, -10.333, 11.782], [-3.546, -3.739, 11.767], [-11.15, -16.904, 11.753], [-5.913, -7.748, 11.859], [-2.124, -14.31, 11.858], [-9.719, -14.326, 11.854], [-5.588, -12.905, 11.768], [-1.74, -6.302, 11.751], [-9.351, -6.311, 11.765], [-1.395, -10.821, 11.518], [-9.003, -10.824, 11.54], [-5.189, -4.232, 11.525], [-4.773, -9.071, 11.861], [-0.993, -2.484, 11.838], [-8.587, -15.657, 11.829], [-7.475, -8.595, 12.06], [-3.686, -15.161, 12.059], [-11.273, -15.173, 12.045], [-1.554, -11.49, 13.082], [-9.18, -11.516, 13.098], [-5.342, -4.929, 13.079], [-3.779, -9.334, 13.426], [-11.429, -9.35, 13.42], [-7.623, -16.011, 13.387], [-7.051, -13.018, 12.829], [-3.196, -6.405, 12.815], [-10.808, -6.415, 12.836], [-5.068, -6.642, 12.925], [-1.287, -13.209, 12.941], [-8.902, -13.232, 12.94], [-10.245, -8.043, 13.224], [-6.48, -14.65, 13.23], [-2.617, -8.02, 13.22], [-7.31, -11.328, 13.273], [-3.476, -4.727, 13.25], [-11.078, -17.872, 13.252], [-2.888, -10.768, 13.804], [-10.528, -10.795, 13.818], [-6.722, -4.279, 13.788], [-9.623, -16.23, 15.273], [-11.015, -19.134, 16.272], [-9.197, -22.29, 15.934], [-9.024, -26.394, 16.311], [-13.328, -21.728, 15.428], [-12.065, -25.038, 15.513], [-12.56, -15.234, 15.915], [-15.644, -24.504, 16.245], [-16.573, -27.901, 15.53], [-14.584, -18.365, 16.033], [-7.606, -19.109, 15.478], [-17.92, -30.828, 15.986], [-16.718, -21.102, 15.91], [-7.533, -14.852, 18.616], [-10.261, -16.978, 18.567], [-9.401, -20.654, 18.764], [-8.584, -24.274, 18.752], [-12.992, -19.926, 18.671], [-11.954, -23.253, 18.413], [-11.196, -26.759, 18.686], [-15.428, -22.4, 18.715], [-14.52, -26.162, 18.632], [-13.797, -29.547, 18.667], [-18.184, -24.823, 18.597], [-17.377, -28.379, 18.589], [-16.487, -18.906, 18.729], [-8.27, -16.788, 21.184], [-10.899, -19.318, 21.184], [-10.023, -22.859, 21.184], [-9.146, -26.401, 21.184], [-13.528, -21.847, 21.184], [-12.652, -25.389, 21.184], [-11.775, -15.776, 21.184], [-16.157, -24.377, 21.184], [-15.281, -27.919, 21.184], [-14.404, -18.306, 21.184], [-7.394, -20.33, 21.184], [-17.91, -30.449, 21.184], [-17.034, -20.835, 21.184], [-7.686, -14.764, 23.942], [-10.315, -17.294, 23.942], [-9.438, -20.835, 23.942], [-8.562, -24.377, 23.942], [-12.944, -19.824, 23.942], [-12.068, -23.365, 23.942], [-11.191, -26.907, 23.942], [-15.573, -22.353, 23.942], [-14.697, -25.895, 23.942], [-13.82, -29.437, 23.942], [-18.202, -24.883, 23.942], [-17.326, -28.425, 23.942], [-16.449, -18.812, 23.942]]}, "notes_on_the_results": {"warnings": ["The first layer's atoms have moved sideways against one another by 0.8 Å in rms, so that layer has turned or rearranged under the rest of the film, and the results are for that structure. In PET-MAD this placing takes 0.47 J/m² to part, against a median of 0.46 for all 16.", "To fit the cell, the film's area is enlarged by over 5%. The metal's surface energy is that strained film's. The comparison with measurements used unstrained ones, so it doesn't test this one.", "The work to part, the contact angle and any cap on the work of adhesion are the strained film's too. A thick film or a drop would shed the strain, and its values would need a less strained cell."]}, "run_times": ["search of a film's placings with PET-MAD (178 atoms): 219 s on 16 vCPUs (AMD EPYC).", "r²SCAN+rVV10 relaxation of a slab, 5 runs (52 to 178 atoms): 55 to 319 s each on 16 vCPUs (AMD EPYC, Intel Xeon).", "r²SCAN+rVV10 levels of a slab (178 atoms): 247 s on 16 vCPUs (Intel Xeon).", "r²SCAN+rVV10 relaxation of a metal's crystal and slab, 2 runs (2 to 8 atoms): 9 to 21 s each on 16 vCPUs (AMD EPYC)."]}